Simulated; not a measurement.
{"formula": "NbWIr2", "space_group": "Pmmm", "property": "plasma frequency and Fermi velocity", "method": {"name": "r²SCAN", "program": "The DFT code and BoltzTraP2 26.3.1", "known_error": "In our tests on 28 metals, its plasma frequencies missed the measured ones by 13% in the median and were mostly too high, most of all in the magnets Fe and FeSn, at 1.7 and 2.6 times the measured."}, "notes": ["BoltzTraP2 interpolated the bands from 1350 irreducible k-points. The sums over the Fermi surface are at 300 K, without spin–orbit coupling. The plasma frequency is Drude's, unscreened. All electrons are taken to have one mean free path λ, which isn't calculated. Correlations that make electrons heavier are left out."], "values": {"plasma_frequency_eV": 7.46, "rms_fermi_velocity_1e5_m_per_s": 7.22, "resistivity_times_mean_free_path_1e-16_ohm_m2": 6.79, "lowest_plasma_frequency_eV": 7.35, "highest_plasma_frequency_eV": 7.65, "resistivity_times_mean_free_path_along_best_axis_1e-16_ohm_m2": 6.19, "resistivity_times_mean_free_path_along_worst_axis_1e-16_ohm_m2": 7.46}, "structure": {"cell": {"a": 2.802, "b": 3.9, "c": 5.617}, "sites": [["Nb", "1a", 0, 0, 0], ["W", "1c", 0, 0, 0.5], ["Ir", "2t", 0.5, 0.5, 0.2563]], "relaxed_in": "r²SCAN", "starting_structure": "a calculated one from the Alexandria database"}, "ground_state": {"method": "r²SCAN", "program": "dft", "energy_above_hull_meV_per_atom": 55, "magnetic_order": "none"}, "notes_on_the_results": {"notes": ["The plasma frequency is 7.65 eV along a, 7.38 along b and 7.35 along c, with a root mean square of 7.46. On their own k-mesh, these sums have 0.63 states per eV and atom at the Fermi level.", "The resistivity times λ is 6.19 × 10⁻¹⁶ Ω m² along a, 6.86 along c and 7.46 along b, with a harmonic mean of 6.79."]}, "run_times": {"this_property": ["r²SCAN single point with band energies, 4 runs (4 atoms, 700 k-points): from 12 s (bands at 210 k-points) to 18 s (bands at 320 k-points) on 4 vCPUs (AMD EPYC), summing to 59 s.", "r²SCAN single point with band energies (4 atoms, 700 k-points, bands at 1,350 k-points): 9 s on 16 vCPUs (AMD EPYC).", "BoltzTraP2, band interpolation and Boltzmann transport, 3 runs (4 atoms, 6 bands): from 14 s (210 irreducible k-points) to 26 s (1,350 irreducible k-points) on 4 vCPUs, summing to 54 s.", "Together these used 9.9 vCPU-minutes."]}}